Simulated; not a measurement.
{"formula": "Ca5Au6In", "space_group": "Immm", "property": "orbital make-up of the electronic states", "method": {"name": "r²SCAN, with Löwdin's projections of the states", "program": "our DFT code", "known_error": "In our tests on 61 crystals, our DFT code and VASP agreed within 0.05 eV on a centre and 1 point on a share nine times in ten, but another choice of orbitals often changes a share by 10 to 60% of itself, and typically moves a centre by 0.1 eV, or by 0.3 for an early metal's d and 0.7 for a metal's p."}, "notes": ["Our DFT code projects the states on free atoms' orbitals, made orthogonal by Löwdin's method, and our own script averages over energy, so counts and shares are approximate.", "A shell's centre is the mean energy of the middle 80% of its filled states, over all its element's atoms, and its marks are the means around their 10% and 90% points. Its count includes its share of the bonds, so a formally empty shell has one too.", "Energies are from the Fermi level, and states are counted down to −12 eV, or −17 for In 5s and In 5p. A shell may have gaps between its marks, so its centre is a mean and needn't be a level. Weight in a distant band can pull a mark far out, and the centre too.", "Densities of states are of both spins, and are converged to about 5%, except beside narrow peaks and in dips. Those at the Fermi level are averaged over about 0.1 eV, so beside a steep edge they take in its tail.", "The rest of the states lies in shells that aren't named, such as most elements' outer s, or in no orbital, as between the atoms. Most metals' empty p shells aren't projected on, so their neighbours' counts and shares take in part of that weight.", "The empty d shell of Ca is projected on for the shares, and not for the counts.", "The d shell of Ca is wide enough to take in part of the neighbours' states, so its weight at the Fermi level can be too high.", "These states are calculated without spin–orbit coupling, which would split Au 5d and In 5p."], "values": {"filled_shells": {"Au 5d": {"electrons_per_atom": 9.8, "centre_eV": -4.69, "lower_mark_eV": -5.3, "upper_mark_eV": -3.9}, "In 5s": {"electrons_per_atom": 1.6, "centre_eV": -5.1, "lower_mark_eV": -7.6, "upper_mark_eV": -1.3}, "In 5p": {"electrons_per_atom": 2.7, "centre_eV": -2.7, "lower_mark_eV": -5.7, "upper_mark_eV": -0.3}}, "states_at_the_fermi_level_per_eV_per_atom": 0.5, "mean_states_per_eV_per_atom_in_ranges_from_the_fermi_level": {"−1.5 to 0 eV": 0.3, "−0.3 to 0 eV": 0.45, "0 to 0.3 eV": 0.49, "0 to 1.5 eV": 0.48}, "shares_at_the_fermi_level_percent": {"Ca 3d": 45, "In 5p": 12, "Au 5d": 4, "In 5s": 1, "the rest": 38}, "states_at_the_fermi_level_per_eV_per_atom_of_its_element": {"Ca 3d": 0.54, "Au 5d": 0.041, "In 5s": 0.075, "In 5p": 0.71}}, "structure": {"cell": {"a": 5.051, "b": 7.208, "c": 15.039}, "sites": [["Ca", "2a", 0, 0, 0], ["Ca", "4i", 0, 0, 0.3401], ["Ca", "4j", 0.5, 0, 0.1689], ["Au", "4h", 0, 0.2576, 0.5], ["Au", "8l", 0, 0.2484, 0.1668], ["In", "2d", 0.5, 0, 0.5]], "relaxed_in": "r²SCAN", "starting_structure": "a calculated one from the Alexandria database"}, "ground_state": {"method": "r²SCAN", "program": "our DFT code", "energy_above_hull_meV_per_atom": 60, "magnetic_order": "none"}, "notes_on_the_results": {"notes": ["Within 1.5 eV of the Fermi level the density of states, per eV and atom and averaged over about 0.1 eV, is highest (0.54) at +0.50 eV. Within 1.5 eV of the Fermi level it is lowest (0.14) at the lower end of that range."]}, "run_times": {"this_property": ["Our DFT code, r²SCAN single point with density of states, 2 runs (12 atoms, 8×8×8 k-mesh, 14×14×14 k-mesh for the density of states): 65 to 69 s each on 16 vCPUs (AMD EPYC).", "Of these, the runs added for the analysis of the shells (methods run: r²SCAN) used 18 vCPU-minutes.", "Of these, the runs added for the analysis of the Fermi level (methods run: r²SCAN) used 17 vCPU-minutes.", "A calculation may also rest on runs that weren't added for it."]}}